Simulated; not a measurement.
{"formula": "CdS", "space_group": "P6_3mc", "property": "lattice thermal conductivity", "of": {"temperature_K": 600}, "method": {"name": "the phonons' Boltzmann equation with three-phonon, four-phonon and isotope scattering, and wave-like tunnelling between branches, on forces from r²SCAN+rVV10", "program": "The DFT code, phono3py 4.13 and FourPhonon 1.3, with our own scripts for the force constants", "known_error": "In our tests near 300 K, some in PBEsol, crystals that were too anharmonic for this method or had imaginary modes came out at 0.3 to 4 times the measured value."}, "notes": ["Wavevectors q are in the reciprocal axes of the conventional cell.", "The remaining notes are on the crystal's structure and ground state.", "A crystal with this formula and space group has been made, but this one began from another, predicted structure, and needn't have the same arrangement of atoms.", "The gap in r²SCAN+rVV10 is typically 20 to 30% too narrow, by our tests."], "caution": "Some of these results are doubtful; see the notes after them.", "values": {"conductivity_W_per_m_K": null}, "structure": {"cell": {"a": 4.141, "c": 13.489}, "sites": [["Cd", "2a", 0, 0, 0], ["Cd", "2b", "1/3", "2/3", 0.2502], ["S", "2a", 0, 0, 0.188], ["S", "2b", "1/3", "2/3", 0.4382]], "relaxed_in": "r²SCAN+rVV10", "starting_structure": "a calculated one from the Alexandria database"}, "ground_state": {"method": "r²SCAN+rVV10", "program": "dft", "energy_above_hull_meV_per_atom": 0, "magnetic_order": "none"}, "notes_on_the_results": {"notes": ["The conductivity isn't settled, since in displacements as large as thermal motion's at 600 K the cubic forces are 33.9% of the harmonic ones, and we trust force constants of the lattice at rest only up to 30%. Its phonons' widths are on average 2.7% of their frequencies. The fitted force constants give no imaginary phonon.", "The solution itself came to 3.53 W/(m K), as a mean over directions. That and the figures below may be far off, and count as no values. In our tests, crystals that were too anharmonic mostly came out at 0.4 to 0.9 times their measured conductivities, but CuI at 4 times. The force constants were fitted to the forces in 108 randomly displaced supercells, with Born charges found by perturbation theory with r²SCAN.", "By direction, the solution came to 3.46 W/(m K) in the plane of a and b, and 3.67 along c.", "The heat capacity is 1.62 MJ/(m³ K). In displacements as large as classical thermal motion's, the cubic forces are 34% of the harmonic ones. The strongest bonds set that figure, which says little of a loosely held atom. Over all the modes, most of which carry little heat, the phonons' widths are on average 2.7% of their frequencies, and would be 1.1% without four-phonon scattering. Four-phonon collisions make 47% of the scattering of those that carry the heat.", "Half of the heat is carried by phonons below 34 cm⁻¹, and nine tenths below 82, in a spectrum that reaches 301 and whose widest gap runs from 145 to 232. Half is carried by free paths of over 37 nm, in modes that hold 1.3% of the heat capacity. Half is carried by phonons that are faster than 1.7 km/s, and half by those that live longer than 20 ps. These medians follow whichever modes still carry the heat, so more scattering can raise them.", "By frequency, in steps of 20 cm⁻¹ from zero, the shares of the heat are 17, 38, 24, 11, 2 and 3%, with 5% above 120. By branch, counted from the lowest at each wavevector, the first 6 carry 15, 18, 23, 7, 4 and 3%, and the other 18 together 30%.", "These are the 8 modes with the largest shares of the heat on this mesh of 1,445 wavevectors, each with its number of equivalent wavevectors, its frequency, speed and lifetime, and their joint share: branch 3 at q = (1/17, 0, 0), ×6, 23 cm⁻¹, 4.2 km/s, 87 ps, 7.0%; branch 3 at q = (1/17, 0, 1/5), ×12, 30 cm⁻¹, 4.0 km/s, 52 ps, 6.5%; branch 3 at q = (0, 0, 1/5), ×2, 22 cm⁻¹, 4.5 km/s, 130 ps, 3.9%; branch 2 at q = (1/17, 0, 1/5), ×12, 14 cm⁻¹, 2.6 km/s, 60 ps, 3.3%; branch 1 at q = (1/17, 0, 1/5), ×12, 13 cm⁻¹, 1.7 km/s, 94 ps, 2.1%; branch 9 at q = (1/17, 0, 2/5), ×12, 45 cm⁻¹, 4.0 km/s, 18 ps, 1.8%; branch 2 at q = (1/17, 0, 0), ×6, 10 cm⁻¹, 1.7 km/s, 120 ps, 1.7%; branch 1 at q = (1/17, 0, 0), ×6, 9 cm⁻¹, 1.7 km/s, 120 ps, 1.6%. The modes nearest Γ also stand for the longer waves that the mesh misses, so their shares, and those of the lowest frequencies, depend on the mesh. The four-phonon rates are sampled at random, so the lifetime and share of a mode that is scattered mostly that way can be far off.", "It would be 127% higher without four-phonon scattering, 1% higher with one isotope of each element, and 1% lower by relaxation times, which treat every collision as resisting the flow. The rise without four-phonon scattering is more than those collisions' share suggests, partly since it rests on modes with little other scattering, which are sampled coarsely. Tunnelling between modes gives 4% of it, or 0.13 W/(m K), which is left out of the shares of the heat above. Tunnelling isn't calculated again for any figure in grains, with one isotope or without four-phonon scattering. Our own correction for the longest sound waves, which phono3py's mesh samples poorly, gives 11% of the conductivity. In grains of 100 nm, whose walls scatter every phonon, it is 2.29 W/(m K), or 65% as much.", "A separate calculation of its harmonic spectrum, by frozen waves, found no imaginary mode at its own wavevectors."]}, "run_times": {"this_property": ["Drawing of randomly displaced supercells: 1 s on 4 vCPUs (AMD EPYC).", "r²SCAN+rVV10 single point, 112 runs: from 8 s (24 atoms, 16 k-points) to 31 s (40 atoms, 24 k-points) on 16 vCPUs, summing to 23 min.", "r²SCAN DFPT permittivity and Born charges with their ground state (8 atoms, 98 k-points, 300-point k-mesh for the density and further k-points of its own for the field's response): 57 s on 4 vCPUs (AMD EPYC).", "phono3py and FourPhonon, phonon Boltzmann transport with three-phonon scattering and randomly sampled four-phonon processes, after a fit of force constants to given forces (8 atoms, 1,445 three-phonon q-points): 4.0 min on 16 vCPUs (Intel Xeon).", "Together these used 7.2 vCPU-hours."]}}